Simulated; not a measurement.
{"formula": "InBF4", "space_group": "Pnma", "property": "vacancy", "of": {"defect": "F vacancy", "site": ["F", "4c", 0.1858, 0.25, 0.557], "charge": 0}, "method": {"name": "r²SCAN supercell, relaxed in a fixed cell", "program": "dft", "known_error": "In 25 pure metals the vacancy's energy was 0.3 eV from the measured one on average and up to 1.1 eV off, and five vacancies other than O's in compounds with a gap were 0.2 to 1.1 eV too low; no alloy or metallic compound was checked, and of magnetic compounds only two oxides, whose O vacancies were 0.3 and 0.9 eV too high."}, "notes": ["It is in a supercell of 96 atoms that repeats every 11.6 Å.", "In the compound the chemical potential of F is at most its element's, and wherever it is lower, the vacancy costs less by as much.", "Only the neutral defect was calculated, though in a crystal with a gap a charged one may cost less.", "An element's sites are numbered in the order in which the structure lists them.", "The remaining notes are on the crystal's structure and ground state.", "The gap of a halide in r²SCAN is typically 25 to 35% too narrow, by our tests."], "values": {"formation_energy_with_its_atom_put_in_its_element_eV": 6.1, "the_same_with_no_atom_moved_eV": 6.45, "element_as": "F₂ molecules", "change_of_net_moment_muB": 1.0}, "structure": {"cell": {"a": 9.054, "b": 5.606, "c": 7.282}, "sites": [["In", "4c", 0.184, 0.25, 0.1697], ["B", "4c", 0.0694, 0.25, 0.6844], ["F", "4c", 0.1858, 0.25, 0.557], ["F", "4c", 0.4333, 0.25, 0.9038], ["F", "8d", 0.0821, 0.0458, 0.7967]], "relaxed_in": "r²SCAN", "starting_structure": "a measured one from the Crystallography Open Database"}, "ground_state": {"method": "r²SCAN", "program": "dft", "energy_above_hull_meV_per_atom": 0, "magnetic_order": "none"}, "notes_on_the_results": {"notes": ["Of the sites that DFT relaxed, the cheapest is F1.", "Relaxing moves the nearest atom, B, by 0.17 Å inwards. The distances that shorten by 0.4 Å or more, to under 3.6 Å, are 1 B–In from 3.89 to 2.66 Å, 1 F–In from 3.85 to 3.20 Å and 2 F–In from 4.80 to 3.43 Å. One further In atom moves by 0.9 Å.", "The crystal's gap in r²SCAN is 4.66 eV, and the vacancy leaves 1.0 electrons in it, about 2.3 eV above the valence band, and 1.0 empty states in it, about 4.1 eV above the valence band.", "A learned potential (PET-OMat) gave DFT its first guesses, and found no other low minimum by pushing the atoms around this vacancy. DFT also started from the undistorted crystal, and that gave the form that counts. Also relaxed: F3 from the undistorted crystal, 0.02 eV higher (its largest move is F's 0.69 Å, its shortest new contact is B–In at 2.68 Å and its highest filled level lies about 2.4 eV above the valence band); F2 from the undistorted crystal, 0.09 eV higher (its largest move is In's 0.98 Å, its shortest new contact is B–In at 2.66 Å and its highest filled level lies about 2.3 eV above the valence band); F3 from its first guess, 0.11 eV higher (its largest move is B's 1.17 Å, its shortest new contact is B–F at 1.57 Å and its highest filled level lies about 3.3 eV above the valence band); F1 from its first guess, 0.22 eV higher; F2 from its first guess, 0.40 eV higher."]}, "run_times": {"this_property": ["The learned potential PET-OMat, relaxations of a supercell with a vacancy (95 atoms, 3 defect positions): 4.0 min on 16 vCPUs (Intel Xeon).", "r²SCAN relaxation in a fixed cell, 13 runs (4 k-points): from 28 s (96 atoms, 6 steps) to 1.9 min (95 atoms, 22 steps) on 16 vCPUs (AMD EPYC), summing to 15 min.", "r²SCAN single point, 21 runs: from 32 s (95 atoms, 4 k-points, spin-polarised) to 2.0 min (95 atoms, 16 k-points, spin-polarised) on 16 vCPUs (AMD EPYC), summing to 17 min.", "r²SCAN single point, 2 runs (24 atoms): 9 s (16 k-points) and 20 s (64 k-points) on 4 vCPUs (AMD EPYC).", "Together these used 9.7 vCPU-hours.", "Its runs, timed or not, include those on the perfect crystal, but not any shared ones behind its element's energy."]}}